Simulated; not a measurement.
{"material": "amorphous SiO₂/largely crystalline HfO₂ with an oxide layer of 75% Be and 25% Sc", "family": "dipole layers between amorphous silica and largely crystalline hafnia", "design": {"dopant": "Sc", "codopant": "Be", "share": 75}, "added_cations_1e14_per_cm2": {"Be": 5.44, "Sc": 1.81}, "method": "Learned potentials made this structure. NEP89 quenched the two films, and PET-MAD relaxed them, and then, with every mass set to 25 u, melted the middle of the stack at 5000 K, held it at 3200 K for 4.5 ps, cooled it to 1400 K in 9 ps and then to 100 K, and relaxed it. r²SCAN at 500 eV (PAW, Γ point, dipole correction) then relaxed it for up to 12 steps, towards 0.12 eV/Å. Atoms tagged 0 stayed where the potentials put them, and those tagged 2 moved as one body. The undoped stacks' and crystalline oxides' values were calculated beforehand in the DFT code, with the same PAW files. A threshold shift is the vacuum step of a blank, which is the same stack with a layer of HfO₂, less this stack's.", "check_against_measurements": "This method missed its check: for six elements, differences between mean shifts were 0.32 V off, where 0.25 was allowed and predicting no change gives 0.44. That supports a large change's direction, and not its size. The other quantities are unchecked. No measured shift was compared for Be. Measured with Sc alone, in other stacks: −0.05 V for a whole film of its oxide, with fixed charge taken out (Adachi et al., ECS Transactions 11(4), 157, 2007).", "limits": "There is no silicon channel, gate metal or fixed charge, and the layer was put at the interface by hand. The potentials have no explicit long-range electrostatics. PET-MAD's energies favour large dipoles more than r²SCAN's do, so it probably exaggerates differences between layers. The slab's free faces can set its gap. The melt's height is fixed by an assumed volume for each oxide, which the added thickness mostly repeats.", "note": "This is one small glass. Its step scatters from glass to glass by 0.6 to 1.2 V, depending on the layer, so only the mean of many is a prediction. A state's shares are as the DFT code divides it among the atoms, and another division would give other shares.", "zero_of_the_shifts": "The blank only adds HfO₂ to HfO₂, which should shift nothing, yet its vacuum step lies 0.26 ± 0.05 V from that of the stack with no layer, for an unknown cause. So the zero of these shifts is unsure by about that much, and those from the blank were mostly more negative than the measured ones.", "threshold_shift_of_all_cells_V": {"mean": 0.051, "standard_error": 0.065, "cells": 128, "mean_from_the_stack_with_no_layer": 0.316}, "r2SCAN": {"vacuum_step_hafnia_less_silica_eV": -0.66, "slab_gap_eV": 3.576, "highest_filled_state_shares": {"Si": 0.0, "O": 0.9, "Hf": 0.01, "Be": 0.09, "Sc": 0.0}, "lowest_empty_state_shares": {"Si": 0.01, "O": 0.18, "Hf": 0.02, "Be": 0.0, "Sc": 0.79}, "threshold_shift_V": -1.253, "largest_force_left_eV_per_angstrom": 0.026, "dopants": {"Be": {"effective_coordination_number": 2.9, "oxygen_bond_angstrom": 1.557, "share_of_its_oxygens_on_Si": 0.6, "share_of_its_oxygens_on_Hf": 0.4}, "Sc": {"effective_coordination_number": 4.29, "oxygen_bond_angstrom": 2.05, "share_of_its_oxygens_on_Si": 0.89, "share_of_its_oxygens_on_Hf": 0.44}}, "Si_O_Si_bridges": 38, "oxygens_on_one_Si": 20, "O_O_bonds": 0}, "structure_from_the_learned_potentials": {"cell_angstrom": [10.5, 10.5, 28.0], "elements": "Si Si O O O O Si Si O Si Si Si O O Si O O O O O Si Si Si O Si Si O O Si Si O Si O O O O O Si Si O O O O O O O O O O O Si O Si O O O Si O O O Si O O O O O O O O Si Si O O O O O O O O Hf Hf O Hf Hf O O Hf O O Hf Hf O O O Hf O O O O O O O Hf O O Hf Hf Hf Hf O O Hf Hf O O O Hf Hf O O O O O O Hf O O Hf Hf O O O O Hf O O Hf O O O Hf O Hf O Be O Sc Be O O O Be Be Be Be O Sc O O O O", "tags": "01010001011101111101010101100000111011110001101110110101101000011001101012222211222222211221121212121111111222211221222111212212121221111122111111111111111111111", "positions_angstrom": [[0.085, 1.847, 6.322], [1.104, 8.248, 9.397], [5.733, 1.923, 8.985], [1.298, 1.355, 10.846], [9.48, 2.924, 5.691], [9.494, 8.159, 6.262], [8.336, 3.964, 6.318], [2.022, 0.004, 11.476], [6.788, 7.422, 6.033], [3.283, 4.028, 11.295], [6.826, 2.193, 10.104], [4.134, 2.275, 13.793], [6.843, 3.628, 5.744], [3.544, 5.611, 11.166], [4.54, 6.916, 11.215], [8.55, 7.465, 13.14], [8.732, 0.932, 17.001], [6.346, 1.331, 11.371], [8.656, 5.58, 6.214], [8.064, 8.378, 10.742], [0.212, 9.227, 6.614], [0.526, 2.728, 11.177], [4.4, 2.756, 8.59], [10.069, 2.547, 12.423], [8.275, 7.118, 6.694], [8.737, 7.236, 9.817], [1.605, 9.193, 10.596], [4.267, 8.167, 5.251], [3.259, 9.254, 6.001], [3.869, 7.798, 8.37], [1.657, 8.867, 5.89], [5.261, 3.991, 6.004], [7.332, 4.424, 12.631], [8.319, 5.787, 10.429], [1.782, 4.548, 14.37], [4.216, 2.88, 5.379], [4.203, 7.861, 12.443], [7.037, 8.235, 15.801], [4.843, 3.934, 16.293], [3.598, 3.294, 9.892], [1.594, 2.156, 5.773], [10.28, 0.24, 6.126], [2.362, 7.375, 8.797], [4.686, 7.689, 9.789], [3.609, 0.243, 11.314], [8.092, 7.309, 8.314], [8.3, 1.757, 9.608], [4.132, 3.289, 12.477], [6.648, 3.808, 10.277], [3.715, 9.208, 7.572], [7.113, 5.05, 11.167], [5.979, 6.17, 11.624], [5.203, 6.975, 5.93], [5.841, 3.545, 17.471], [8.313, 3.641, 7.899], [6.869, 9.689, 12.769], [8.234, 8.883, 12.302], [0.012, 2.103, 7.924], [10.366, 7.281, 9.828], [4.516, 6.73, 7.37], [3.172, 1.799, 6.05], [5.078, 5.465, 5.305], [3.427, 1.845, 7.661], [1.663, 3.905, 11.665], [10.217, 3.437, 9.962], [3.462, 0.288, 5.494], [4.916, 3.97, 7.617], [6.235, 7.692, 14.482], [5.043, 0.962, 13.326], [9.313, 2.744, 8.792], [9.37, 6.328, 13.981], [0.502, 9.185, 8.232], [9.491, 9.824, 12.425], [4.428, 4.37, 20.936], [1.951, 2.615, 22.694], [4.76, 6.12, 22.748], [10.01, 2.613, 22.748], [1.952, 6.118, 22.695], [3.714, 9.68, 15.144], [8.794, 3.313, 13.691], [3.317, 9.617, 21.221], [7.2, 9.619, 22.692], [5.905, 7.866, 22.322], [0.654, 4.362, 22.324], [4.428, 0.868, 20.937], [1.9, 7.868, 20.735], [0.653, 7.864, 22.322], [5.823, 9.504, 18.986], [5.854, 0.719, 17.168], [0.656, 0.863, 22.324], [8.568, 9.616, 21.221], [5.264, 5.435, 15.687], [8.334, 6.16, 19.092], [9.68, 0.865, 20.936], [1.948, 0.399, 15.283], [7.15, 7.864, 20.735], [0.679, 9.768, 18.333], [1.951, 9.615, 22.694], [10.431, 10.324, 14.976], [7.202, 6.119, 22.695], [5.725, 8.178, 16.85], [3.109, 7.992, 17.218], [7.165, 4.448, 18.647], [3.069, 2.634, 19.09], [0.706, 4.498, 16.973], [1.698, 8.172, 18.678], [9.769, 2.638, 17.27], [3.317, 6.12, 21.221], [5.903, 0.866, 22.323], [4.759, 9.616, 22.748], [7.198, 2.615, 22.693], [4.259, 6.399, 17.382], [9.652, 6.079, 17.042], [10.011, 6.114, 22.746], [1.9, 4.367, 20.738], [10.236, 6.811, 15.246], [8.567, 2.613, 21.222], [8.568, 6.114, 21.221], [4.757, 2.62, 22.749], [5.798, 6.155, 18.601], [0.489, 2.706, 18.903], [7.812, 9.561, 15.49], [9.678, 4.362, 20.937], [3.048, 0.685, 17.019], [3.318, 2.619, 21.221], [7.15, 0.866, 20.737], [8.098, 2.566, 19.024], [5.902, 4.368, 22.324], [7.268, 0.641, 18.505], [7.148, 4.368, 20.738], [0.412, 6.73, 18.336], [1.9, 0.869, 20.736], [9.679, 7.865, 20.934], [7.044, 7.912, 18.696], [8.348, 9.482, 19.051], [3.024, 6.042, 19.032], [4.465, 9.839, 17.418], [3.454, 4.468, 17.012], [4.429, 7.868, 20.934], [10.01, 9.614, 22.748], [1.747, 0.973, 18.548], [8.575, 4.372, 17.238], [1.975, 4.212, 18.603], [3.153, 9.754, 19.128], [9.048, 10.449, 15.78], [9.998, 3.229, 15.252], [6.361, 5.772, 13.973], [6.835, 0.843, 12.931], [7.685, 1.778, 13.774], [7.988, 7.347, 16.807], [8.17, 5.406, 14.7], [0.873, 4.066, 15.436], [0.033, 10.099, 13.445], [4.878, 0.887, 11.719], [1.067, 4.699, 13.11], [2.661, 1.866, 14.209], [4.92, 9.212, 13.673], [10.122, 5.274, 13.0], [0.918, 1.573, 16.693], [4.9, 2.98, 15.015], [1.548, 10.253, 13.026]]}, "structure_after_r2SCAN": {"cell_angstrom": [10.5, 10.5, 28.0], "elements": "Si Si O O O O Si Si O Si Si Si O O Si O O O O O Si Si Si O Si Si O O Si Si O Si O O O O O Si Si O O O O O O O O O O O Si O Si O O O Si O O O Si O O O O O O O O Si Si O O O O O O O O Hf Hf O Hf Hf O O Hf O O Hf Hf O O O Hf O O O O O O O Hf O O Hf Hf Hf Hf O O Hf Hf O O O Hf Hf O O O O O O Hf O O Hf Hf O O O O Hf O O Hf O O O Hf O Hf O Be O Sc Be O O O Be Be Be Be O Sc O O O O", "tags": "01010001011101111101010101100000111011110001101110110101101000011001101012222211222222211221121212121111111222211221222111212212121221111122111111111111111111111", "positions_angstrom": [[0.085, 1.847, 6.322], [1.134, 8.278, 9.404], [5.733, 1.923, 8.985], [1.361, 1.391, 10.805], [9.48, 2.924, 5.691], [9.494, 8.159, 6.262], [8.336, 3.964, 6.318], [2.118, 0.057, 11.439], [6.788, 7.422, 6.033], [3.343, 4.068, 11.29], [6.847, 2.207, 10.083], [4.258, 2.362, 13.796], [6.843, 3.628, 5.744], [3.597, 5.654, 11.175], [4.611, 6.944, 11.21], [8.628, 7.498, 13.116], [8.95, 1.072, 16.968], [6.414, 1.377, 11.378], [8.656, 5.58, 6.214], [8.137, 8.429, 10.735], [0.212, 9.227, 6.614], [0.585, 2.756, 11.154], [4.4, 2.756, 8.59], [10.155, 2.585, 12.42], [8.275, 7.118, 6.694], [8.774, 7.266, 9.808], [1.689, 9.239, 10.568], [4.267, 8.167, 5.251], [3.259, 9.254, 6.001], [3.869, 7.798, 8.37], [1.657, 8.867, 5.89], [5.261, 3.991, 6.004], [7.446, 4.475, 12.611], [8.38, 5.811, 10.408], [1.935, 4.614, 14.284], [4.216, 2.88, 5.379], [4.345, 7.901, 12.445], [7.248, 8.349, 15.783], [5.066, 4.06, 16.262], [3.627, 3.336, 9.881], [1.594, 2.156, 5.773], [10.28, 0.24, 6.126], [2.362, 7.375, 8.797], [4.704, 7.711, 9.776], [3.702, 0.317, 11.272], [8.092, 7.309, 8.314], [8.311, 1.741, 9.584], [4.223, 3.328, 12.446], [6.708, 3.823, 10.255], [3.715, 9.208, 7.572], [7.184, 5.063, 11.145], [6.049, 6.185, 11.574], [5.203, 6.975, 5.93], [6.1, 3.706, 17.423], [8.313, 3.641, 7.899], [7.001, 9.766, 12.754], [8.351, 8.938, 12.292], [0.012, 2.103, 7.924], [10.401, 7.313, 9.841], [4.516, 6.73, 7.37], [3.172, 1.799, 6.05], [5.078, 5.465, 5.305], [3.427, 1.845, 7.661], [1.724, 3.932, 11.628], [10.226, 3.442, 9.955], [3.462, 0.288, 5.494], [4.916, 3.97, 7.617], [6.405, 7.813, 14.486], [5.141, 1.031, 13.334], [9.313, 2.744, 8.792], [9.508, 6.384, 13.946], [0.502, 9.185, 8.232], [9.633, 9.841, 12.435], [4.72, 4.516, 20.91], [2.244, 2.761, 22.668], [5.053, 6.266, 22.722], [10.302, 2.759, 22.723], [2.244, 6.264, 22.669], [3.877, 9.757, 15.128], [8.91, 3.374, 13.704], [3.61, 9.763, 21.195], [7.492, 9.765, 22.667], [6.198, 8.012, 22.297], [0.946, 4.508, 22.298], [4.72, 1.014, 20.911], [2.192, 8.014, 20.71], [0.945, 8.01, 22.297], [6.098, 9.649, 18.965], [6.086, 0.889, 17.16], [0.948, 1.009, 22.298], [8.861, 9.762, 21.195], [5.483, 5.556, 15.647], [8.628, 6.306, 19.052], [9.972, 1.011, 20.91], [2.12, 0.463, 15.293], [7.443, 8.01, 20.71], [0.962, 9.885, 18.301], [2.244, 9.761, 22.668], [10.6, 10.407, 14.974], [7.494, 6.265, 22.67], [5.966, 8.311, 16.852], [3.382, 8.115, 17.207], [7.42, 4.6, 18.621], [3.336, 2.782, 19.056], [0.937, 4.605, 16.923], [1.983, 8.296, 18.661], [10.003, 2.77, 17.26], [3.609, 6.266, 21.196], [6.195, 1.012, 22.298], [5.052, 9.762, 22.722], [7.49, 2.761, 22.667], [4.537, 6.531, 17.379], [9.91, 6.206, 17.03], [10.303, 6.26, 22.72], [2.192, 4.513, 20.712], [10.405, 6.883, 15.181], [8.859, 2.759, 21.196], [8.86, 6.26, 21.195], [5.05, 2.766, 22.723], [6.083, 6.3, 18.59], [0.751, 2.845, 18.882], [7.996, 9.689, 15.476], [9.97, 4.508, 20.911], [3.285, 0.815, 16.981], [3.61, 2.765, 21.195], [7.442, 1.012, 20.711], [8.363, 2.712, 18.993], [6.195, 4.514, 22.299], [7.519, 0.787, 18.482], [7.44, 4.514, 20.712], [0.723, 6.838, 18.29], [2.193, 1.015, 20.71], [9.971, 8.011, 20.908], [7.33, 8.065, 18.674], [8.627, 9.628, 19.012], [3.312, 6.177, 19.014], [4.721, 9.992, 17.41], [3.69, 4.597, 16.989], [4.721, 8.014, 20.909], [10.302, 9.76, 22.722], [2.004, 1.108, 18.528], [8.82, 4.519, 17.216], [2.231, 4.349, 18.57], [3.431, 9.901, 19.107], [9.231, 10.573, 15.766], [10.176, 3.324, 15.225], [6.54, 5.91, 13.922], [6.949, 0.91, 12.931], [7.792, 1.845, 13.78], [8.222, 7.456, 16.761], [8.315, 5.465, 14.671], [1.063, 4.157, 15.386], [0.181, 10.168, 13.444], [4.954, 0.95, 11.738], [1.171, 4.755, 13.06], [2.796, 1.948, 14.232], [5.058, 9.274, 13.666], [10.237, 5.332, 12.952], [1.132, 1.676, 16.685], [5.055, 3.1, 14.983], [1.68, 10.323, 12.994]]}, "run_times": ["melt and quench of 2 cells with the learned potential PET-MAD, 64 runs (161 atoms): 1,920 to 4,810 s each on 4 vCPUs (AMD EPYC, Intel Xeon).", "r²SCAN relaxation, 128 runs (161 atoms): 111 to 1,269 s each on 16 vCPUs (AMD EPYC, Intel Xeon).", "HSE06 single point, 4 runs (161 atoms): 605 to 812 s each on 16 vCPUs (AMD EPYC, Intel Xeon)."]}